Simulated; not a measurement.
{"formula": "K2Pb(SeO3)2", "space_group": "R-3m", "property": "orbital make-up of the electronic states", "method": {"name": "r²SCAN, with Löwdin's projections of the states", "program": "our DFT code", "known_error": "In our tests on 61 crystals, our DFT code and VASP agreed within 0.05 eV on a centre and 1 point on a share nine times in ten, but another choice of orbitals often changes a share by 10 to 60% of itself, and typically moves a centre by 0.1 eV, or by 0.3 for an early metal's d and 0.7 for a metal's p."}, "notes": ["Our DFT code projects the states on free atoms' orbitals, made orthogonal by Löwdin's method, and our own script averages over energy, so counts and shares are approximate.", "A shell's centre is the mean energy of the middle 80% of its filled states, over all its element's atoms, and its marks are the means around their 10% and 90% points. Its count includes its share of the bonds, so a formally empty shell has one too.", "What a shell has below the lowest energy that is counted, as in the 2s bands of N, O and F, is left out, so its count can be short.", "Energies are from the valence-band top, and states are counted down to −12 eV, or −17 for K 3p and Pb 6s. A shell may have gaps between its marks, so its centre is a mean and needn't be a level. Weight in a distant band can pull a mark far out, and the centre too.", "The shares of the highest filled and the lowest empty state are means over any states that are degenerate with them. Those within 0.3 eV can differ, since a flatter band nearby can outweigh that state.", "The rest of the states lies in shells that aren't named, such as most elements' outer s, or in no orbital, as between the atoms. At the lowest empty state it is so large that the named shells are a poor description. Most metals' empty p shells aren't projected on, so their neighbours' counts and shares take in part of that weight.", "These states are calculated without spin–orbit coupling, which would split Pb 6p and Se 4p.", "The remaining notes are on the crystal's structure and ground state.", "The gap in r²SCAN is typically 20 to 30% too narrow, by our tests.", "With spin–orbit coupling a gap in r²SCAN is usually too narrow, so it needn't be nearer the real one than the gap without."], "values": {"filled_shells": {"K 3p": {"electrons_per_atom": 6.0, "centre_eV": -12.48, "lower_mark_eV": -12.6, "upper_mark_eV": -12.3}, "Pb 6s": {"electrons_per_atom": 1.9, "centre_eV": -5.63, "lower_mark_eV": -7.7, "upper_mark_eV": -0.2}, "Pb 6p": {"electrons_per_atom": 0.9, "centre_eV": -3.71, "lower_mark_eV": -6.0, "upper_mark_eV": -2.1}, "Se 4p": {"electrons_per_atom": 2.2, "centre_eV": -5.09, "lower_mark_eV": -6.8, "upper_mark_eV": -1.7}, "O 2p": {"electrons_per_atom": 4.9, "centre_eV": -2.85, "lower_mark_eV": -6.1, "upper_mark_eV": -0.9}}, "shares_within_0.3_eV_of_the_valence_band_top_percent": {"O 2p": 75, "Pb 6s": 19, "Se 4p": 1, "the rest": 5}, "shares_within_0.3_eV_of_the_conduction_band_bottom_percent": {"Pb 6p": 34, "Se 4p": 21, "O 2p": 18, "the rest": 28}, "shares_of_the_highest_filled_state_percent": {"O 2p": 74, "Pb 6s": 24, "the rest": 2}, "shares_of_the_lowest_empty_state_percent": {"Pb 6p": 36, "Se 4p": 17, "O 2p": 6, "the rest": 41}}, "structure": {"cell": {"a": 5.873, "c": 19.876}, "sites": [["K", "6c", 0, 0, 0.1961], ["Pb", "3a", 0, 0, 0], ["Se", "6c", 0, 0, 0.3863], ["O", "18h", 0.1519, 0.8481, 0.5784]], "relaxed_in": "r²SCAN", "starting_structure": "a calculated one, made by putting other elements into a structure from the Materials Project or the Crystallography Open Database and relaxing it with the learned potential PET-OMat"}, "ground_state": {"method": "r²SCAN", "program": "our DFT code", "energy_above_hull_meV_per_atom": 19, "magnetic_order": "none"}, "notes_on_the_results": {"notes": ["The highest energy at which K 3p holds most of the states is −12.25 eV, and the next band begins 1.20 eV above that."]}, "run_times": {"this_property": ["Our DFT code, r²SCAN single point with density of states (11 atoms, 5×5×5 k-mesh, 11×11×11 k-mesh for the density of states): 7 s on 16 vCPUs (AMD EPYC)."]}}